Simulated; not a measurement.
{"formula": "Cs3Cr2Br7", "space_group": "I4/mmm", "property": "band gap", "method": {"name": "HSE06, without phonons or spin–orbit coupling", "program": "dft", "known_error": "In our tests on 44 magnetic insulators of 3d metals, HSE06 missed the measured gap, mostly an edge of absorption, by 0.7 eV on average, and was usually too wide."}, "notes": ["The least direct gap is taken within one spin.", "HSE06 can hold up moments and open a false gap in a compound that is really a metal, as many with one d electron or a mixed valence are.", "Coordinates of k are in the reciprocal axes of the conventional cell.", "The remaining notes are on the crystal's structure and ground state.", "r²SCAN+U+rVV10 can choose the wrong magnetic order, or give one to a crystal that really has none."], "caution": "Some of these results are doubtful; see the notes after them.", "values": {"band_gap_eV": 0.2, "gap_type": "indirect", "valence_top_at": "zone-boundary point k = (0.5, 0.5, 0.5)", "conduction_bottom_at": "Γ", "least_direct_gap_eV": 0.79, "least_direct_gap_at": "zone-boundary point k = (0.5, 0.5, 0)", "sizes_of_the_largest_moments_within_atomic_spheres_μB": {"Cr": 3.61}}, "structure": {"cell": {"a": 5.327, "c": 27.876}, "sites": [["Cs", "2a", 0, 0, 0], ["Cs", "4e", 0, 0, 0.1821], ["Cr", "4e", 0, 0, 0.4049], ["Br", "2b", 0, 0, 0.5], ["Br", "4e", 0, 0, 0.3111], ["Br", "8g", 0, 0.5, 0.0934]], "relaxed_in": "r²SCAN+U+rVV10 (U = 1 eV on Cr)", "starting_structure": "a calculated one from the Alexandria database"}, "ground_state": {"method": "r²SCAN+U+rVV10", "program": "dft", "energy_above_hull_meV_per_atom": 19, "band_gap_eV": 0.0, "magnetic_order": "ferromagnetic", "kind_of_order_is_decided_in_this_method": false}, "notes_on_the_results": {"notes": ["Those differ slightly, which adds to the error of any difference between the runs, and can by itself fail a check.", "Both edges belong to the majority spin.", "The remaining notes are on the crystal's structure and ground state.", "The magnetic order is undecided, since the lowest states are too close to rank with confidence.", "The Cr ions lie on a symmetry axis and, by a rough count from the net moment, may have their d level partly filled, and no run started from a Jahn–Teller distortion that alternates from ion to ion. So r²SCAN+U+rVV10 could have missed a gap that needs such a distortion, or an order of the orbitals or charges.", "The crystal comes out as a metal with its U, which suits insulators: a U favours moments, and an order of charges or orbitals that would open a gap can be missed."]}, "run_times": {"this_property": ["HSE06 single point with band energies, 2 runs (12 atoms, 49 k-points, bands at 4 k-points, spin-polarised): 30 to 89 s each on 16 vCPUs.", "HSE06 single point with band energies (12 atoms, 49 k-points, bands at 4 k-points, spin-polarised): 76 s on 32 vCPUs (Intel Xeon).", "PBEsol+U single point, 3 runs (12 atoms, 9 k-points, spin-polarised): 8 to 50 s each on 4 vCPUs (Intel Xeon), summing to 69 s.", "PBEsol+U search for the lowest filling of the orbitals (12 atoms, 9 k-points, spin-polarised, light settings): 48 s on 4 vCPUs (Intel Xeon).", "PBEsol+U single point, 3 runs (12 atoms, 9 k-points, spin-polarised): 9 to 15 s each on 4 vCPUs (Intel Xeon), summing to 37 s.", "Together these used 83 vCPU-minutes."]}}